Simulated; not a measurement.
{"formula": "GaPO3Se", "space_group": "P1", "property": "Bader charges", "method": {"name": "r²SCAN, with Bader's analysis of the density", "program": "our DFT code", "known_error": "In our tests on over 100 crystals, our DFT code's and VASP's mean charges of an element differed by 0.01 e in the median, and by about 0.3 e at most, in perchlorates, where our DFT code's match a calculation with all the electrons."}, "notes": ["A Bader charge is not an oxidation state: in a salt it's usually smaller, and in an alloy it also counts how the atoms share the space.", "Our own script averages the atoms' charges, and gives any maximum of the density on a bond between two like atoms of a non-metal or metalloid to those atoms.", "The remaining notes are on the crystal's structure and ground state.", "The gap in r²SCAN is typically 20 to 30% too narrow, by our tests."], "structure": {"cell": {"a": 4.867, "b": 5.015, "c": 5.562, "alpha": 112.66, "beta": 92.83, "gamma": 117.77}, "sites": [["Ga", "1a", 0, 0, 0], ["P", "1a", 0.7417, 0.4893, 0.2334], ["O", "1a", 0.4077, 0.2662, 0.2543], ["O", "1a", 0.7333, 0.7458, 0.1519], ["O", "1a", 0.8538, 0.2857, 0.0233], ["Se", "1a", 0.1256, 0.7389, 0.6113]], "relaxed_in": "r²SCAN", "starting_structure": "a calculated one from the Open Quantum Materials Database"}, "values": {"mean_charges_e": {"Ga": 1.78, "P": 3.16, "O": -1.49, "Se": -0.47}, "mean_basin_volumes_Å3": {"Ga": 10.9, "P": 5.5, "O": 17.5, "Se": 36.9}}, "ground_state": {"method": "r²SCAN", "program": "our DFT code", "energy_above_hull_meV_per_atom": 87, "magnetic_order": "none"}, "run_times": {"this_property": ["Our DFT code, r²SCAN single point with Bader charges (6 atoms, 432 k-points): 35 s on 4 vCPUs (AMD EPYC)."]}}